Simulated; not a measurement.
{"formula": "Ba2Y(CO3)2F3", "space_group": "Pbcn", "property": "point defect", "of": {"defect": "Zr on Y's site"}, "method": {"name": "HSE06 supercell at one k-point, with the atoms held where r²SCAN left them after a search in PBEsol, and corrected for its size", "program": "VASP 6.6.1, with our DFT code for the band gap and the permittivities, and pydefect 0.10.1 for the correction", "known_error": "Twenty donors' levels were 0.13 eV from measured ones on average, but the eight deeper than 0.1 eV were 0.3 off and the worst 1.2."}, "notes": ["Charges from +1 to −3 were calculated, in a supercell of 112 atoms whose images lie 11.7 Å apart. There, at one mean-value k-point, away from Γ, VASP relaxed 19 defect structures with PBEsol, and then, with r²SCAN, the best at each charge that the defect held. A relaxation stops, often at its first step in the second functional, once it is predicted to gain under 4 meV more in the first or 8 meV in the second, and that gain is counted. One that runs out of steps may have up to 50 meV left. The size correction (after Kumagai and Oba) uses a static permittivity of 7.8 to 9.8 by axis.", "VASP then ran HSE06 on five of the defect's structures and on the perfect cell, with the atoms held. Those are the states that were stable in r²SCAN or might become so, with any other spin that lay lowest in PBEsol but that neither of the two could hold, and the hybrid hasn't tested any other charge. The valence-band top is the perfect cell's highest level, moved by r²SCAN's step from its k-point to the true top, and the gap of 7.4 eV is HSE06's by our DFT code.", "Where Zr has a partly filled d or f shell, its levels are less sure, since its structures and spins come from semilocal functionals, and a hybrid too can misplace such a shell.", "Each charge's spin was chosen at a k-point that splits degenerate levels, and in PBEsol unless another came close there, so a higher one may be the true one. Only the nearest neighbours are listed, so longer bonds may be left out.", "The remaining notes are on the crystal's structure and ground state.", "The gap in r²SCAN is typically 20 to 30% too narrow, by our tests."], "caution": "Some of these results are doubtful; see the notes after them.", "values": {"host_band_gap_eV": 7.36, "stable_charges": [1, 0, -3], "further_charges_may_be_stable": true, "transition_levels": [{"charges": "+1/0", "above_valence_band_eV": 5.24, "below_conduction_band_eV": 2.12}, {"charges": "0/-3", "above_valence_band_eV": 6.25, "below_conduction_band_eV": 1.12}]}, "structure": {"cell": {"a": 9.467, "b": 6.96, "c": 11.805}, "sites": [["Ba", "8d", 0.1203, 0.2382, 0.0711], ["Y", "4c", 0, 0.7726, 0.25], ["C", "8d", 0.1943, 0.4795, 0.3204], ["O", "8d", 0.0894, 0.4797, 0.8862], ["O", "8d", 0.1876, 0.4562, 0.7176], ["O", "8d", 0.202, 0.1197, 0.8552], ["F", "4c", 0, 0.1003, 0.25], ["F", "8d", 0.0941, 0.1504, 0.578]], "relaxed_in": "r²SCAN", "starting_structure": "a measured one from the Crystallography Open Database"}, "ground_state": {"method": "r²SCAN", "program": "our DFT code", "energy_above_hull_meV_per_atom": 0, "magnetic_order": "none"}, "notes_on_the_results": {"notes": ["As the Fermi level rises through the gap, the defect's charge goes from +1 to 0, then −3. (+1/0) lies 5.24 eV above the valence-band top and 2.12 eV below the conduction-band bottom. (0/−3) lies 6.25 eV above the valence-band top and 1.12 eV below the conduction-band bottom. It takes more than one electron at once (negative U), and there the charge −1 lies 0.00 eV higher and −2 lies 0.25 eV higher.", "Counting from the valence-band top, the study from r²SCAN's energies, in the same gap, has (+1/0) at 5.31 eV; (0/−1) at 5.87 eV; (−1/−3) at 6.19 eV.", "At a charge of +1, it has 3 F at 2.13 Å and 6 O at 2.27 to 2.34 Å, where Y had 3 F at 2.28 Å and 6 O at 2.40 to 2.53 Å. At a charge of 0, with one unpaired electron and 92% of the atoms' spin on one Zr, it has 3 F at 2.16 to 2.26 Å and 5 O at 2.28 to 2.44 Å, where Y had 3 F at 2.28 Å and 6 O at 2.40 to 2.53 Å (of which 1 O is now 3.23 Å away). At a charge of −3, it has 2 O at 2.07 to 2.14 Å, 3 F at 2.22 to 2.25 Å and 2 C at 2.29 to 2.35 Å, where Y had 3 F at 2.28 Å and 6 O at 2.40 to 2.53 Å (of which 4 O are now 3.02 to 3.53 Å away), and lies 0.9 Å off the site, and 3 O atoms have moved 0.9 to 1.0 Å off their sites.", "In the study in r²SCAN, the last electron at a charge of −3 is bound hardly more deeply, if at all, than one that traps itself in the perfect crystal, which gains 1.87 eV with its self-interaction avoided. So it may belong or pass to the host, and that charge may not be stable. HSE06 often makes so wide a gap too narrow, by a few tenths of an eV or, in the widest, by over 2 eV, so levels may lie further from one edge or both than is given, and one just inside the true gap may be missed."]}, "run_times": {"this_property": ["Our DFT code, r²SCAN single point (56 atoms, 12 k-points): 17 s on 4 vCPUs (AMD EPYC 9R45).", "Our DFT code, HSE06 single point with band energies (56 atoms, 8 k-points, bands at 5 k-points): 6.5 min on 32 vCPUs (AMD EPYC).", "Our DFT code, r²SCAN single point with band energies (56 atoms, 45 k-points, bands at 4 k-points): 25 s on 16 vCPUs (AMD EPYC).", "Our DFT code, r²SCAN DFPT Γ-point phonons, permittivity and Born charges with their ground state (56 atoms, 12 k-points, further k-points of its own for the field's response): 4.3 min on 16 vCPUs (AMD EPYC).", "pydefect, finite-size charge corrections, 28 runs: 2 to 5 s each on 4 vCPUs (AMD EPYC), summing to 78 s.", "Its runs, timed or not, include those on the perfect crystal, and the semilocal search for the defect's structures."]}}